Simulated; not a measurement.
{"formula": "Cs2Np3O8(SeO3)2", "space_group": "P-1", "property": "band gap", "method": {"name": "HSE06, without phonons or spin–orbit coupling", "program": "dft", "known_error": "We have no test on such magnets, and in our tests on four magnetic dioxides of actinides HSE06 missed the measured gap by 0.3 eV on average."}, "notes": ["Whether the gap is direct is judged in the zone of the magnetic cell, which is twice as large as the crystal's primitive cell and folds its bands.", "Spin–orbit coupling, which is left out, splits a partly filled f shell, and may change this gap markedly.", "The remaining notes are on the crystal's structure and ground state.", "A partly filled 5f shell has several states in r²SCAN, and a calculation can end in one that is up to 0.1 eV per atom above the lowest, with another gap and another ranking of the magnetic orders.", "The ground state's moments on neptunium are the spins alone, without the orbital moments that spin–orbit coupling brings. The real moments on neptunium, and their order, may be quite different, or they may vanish.", "r²SCAN puts the filled 5f levels of neptunium too high and the empty ones too low, so the real gap may be much wider than r²SCAN's, as it was by 1.5 to 2 eV in our tests of three dioxides.", "r²SCAN can choose the wrong magnetic order, or give one to a crystal that really has none."], "caution": "The crystal's structure or ground state is in some doubt; see the notes after the results.", "values": {"band_gap_eV": 3.41, "gap_type": "direct", "least_direct_gap_eV": 3.41, "band_gap_with_spin_orbit_eV": null, "sizes_of_the_largest_moments_within_atomic_spheres_μB": {"Np": 0.82}}, "structure": {"cell": {"a": 6.911, "b": 7.737, "c": 8.661, "alpha": 112.21, "beta": 99.21, "gamma": 100.57}, "sites": [["Cs", "2i", 0.2917, 0.6527, 0.1926], ["Np", "1a", 0, 0, 0], ["Np", "2i", 0.406, 0.81, 0.7745], ["Se", "2i", 0.1451, 0.3205, 0.4435], ["O", "2i", 0.0282, 0.7401, 0.7478], ["O", "2i", 0.052, 0.1765, 0.9153], ["O", "2i", 0.2326, 0.5611, 0.4996], ["O", "2i", 0.3161, 0.9814, 0.0246], ["O", "2i", 0.3249, 0.2262, 0.3582], ["O", "2i", 0.3716, 0.982, 0.6902], ["O", "2i", 0.4285, 0.6258, 0.8482]], "relaxed_in": "r²SCAN", "starting_structure": "a guess, made by putting other elements into another crystal's structure, and relaxing or resizing it with learned potentials"}, "ground_state": {"method": "r²SCAN", "program": "dft", "energy_above_hull_meV_per_atom": 0, "band_gap_eV": 1.12, "band_gap_with_spin_orbit_eV": 0.79, "magnetic_order": "antiferromagnetic"}, "notes_on_the_results": {"notes": ["HSE06 with spin–orbit coupling isn't set up here for magnets. The change that the coupling makes in r²SCAN would leave a gap of 3.09 eV, but what it does to this partly filled shell there needn't hold in HSE06.", "The remaining notes are on the crystal's structure and ground state.", "The ground state's band edges weren't searched for again with spin–orbit coupling, so its gap with that may be too wide."]}, "run_times": {"this_property": ["HSE06 single point with band energies, 2 runs (42 atoms, 12 k-points, bands at 6 k-points, spin-polarised): 52 to 54 min each on 32 vCPUs (Intel Xeon).", "PBEsol+U single point, 2 runs (42 atoms, 4 k-points, spin-polarised): 75 s to 3.4 min each on 4 vCPUs (Intel Xeon).", "PBEsol+U search for the lowest filling of the orbitals (42 atoms, 4 k-points, spin-polarised, light settings): 23 min on 4 vCPUs (Intel Xeon).", "Together these used 59 vCPU-hours."]}}